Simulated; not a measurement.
{"formula": "La8IrZn2", "space_group": "C2/m", "property": "optical response and colour of a metal", "method": {"name": "r²SCAN", "program": "dft", "known_error": "In our tests on 21 metals, its reflectance near 633 nm missed the measured one by 4 percentage points in the median, but by 19 to 28 in copper, TiN and AuAl₂, and in an earlier test by 38 in VN."}, "notes": ["The spectrum is that of independent particles, without local fields or spin–orbit coupling. The free electrons' damping isn't calculated, but taken as 0.1 eV. The transitions between bands are smeared by 0.1 eV, and their lifetimes, which would smooth peaks and dips, are left out.", "A reflectance is a flat surface's at normal incidence, and the colour is that of its mirror reflection in daylight. They and ε are means over polarisations. The film is free-standing and has that mean ε, and the sunlight is AM1.5G. The sphere is far smaller than the wavelength, and a value for a range is a mean over photon energy.", "r²SCAN misplaces the f levels of La, so the transitions from or to them are unreliable.", "The lowest plasmon is taken as the first energy at which ε₁ rises through zero with an ε₂ under 2, or under 5 if that zero is sharp. The strongest peak of energy loss can lie far higher. Over 8 eV ε₁ often grazes zero, so the plasmon can be many eV wide, and another zero could have counted. Its energy hasn't been tested against measurement."], "values": {"unscreened_plasma_energy_of_free_electrons_eV": 2.26, "least_unscreened_plasma_energy_over_polarisations_eV": 1.97, "polarisation_of_plasmon_and_onset": "in the direction in which the crystal conducts best", "lowest_plasmon_eV": 10.87, "interband_onset_eV": null, "reflectance_percent": {"450 nm": 60, "550 nm": 65, "633 nm": 66, "650 nm": 66}, "permittivity_at_633_nm": {"ε1": -11, "ε2": 25}, "interband_ε2": {"0.5 eV": 75, "0.75 eV": 64, "1 eV": 51, "1.25 eV": 42, "1.5 eV": 36, "2 eV": 23, "3 eV": 11, "5 eV": 5.3}, "plasmonic_quality_−ε1/ε2_at_633_nm": 0.43, "colour_CIELAB": {"L*": 84, "a*": -1, "b*": 4, "C*": 4}, "sunlight_absorbed_by_an_opaque_piece_percent": 35, "daylight_through_a_10_nm_film_percent": 21, "width_of_hyperbolic_range_eV": 0.0, "absorption_of_a_small_sphere_in_water_um2_per_um3": {"400 to 700 nm": 17, "700 to 1350 nm": 3.7}, "mean_interband_ε2_from_800_to_2500_nm": 52}, "structure": {"cell": {"a": 18.628, "b": 5.313, "c": 6.894, "beta": 100}, "sites": [["La", "4i", 0.0876, 0, 0.4262], ["La", "4i", 0.1561, 0, 0.9483], ["La", "4i", 0.2969, 0, 0.6885], ["La", "4i", 0.4711, 0, 0.2061], ["Ir", "2a", 0, 0, 0], ["Zn", "4i", 0.3033, 0, 0.253]], "relaxed_in": "r²SCAN", "starting_structure": "a calculated one from the Alexandria database"}, "ground_state": {"method": "r²SCAN", "program": "dft", "energy_above_hull_meV_per_atom": 40, "magnetic_order": "none"}, "notes_on_the_results": {"notes": ["The free electrons' plasma energy is 2.26 eV (2.6 along b, 2.2 at 24° from c and 2.0 at 34° from a). The plasmon is given for light polarised in the direction in which the crystal conducts best. That polarisation's ε₁ first rises through zero at 0.43 eV, but with an ε₂ of 87 that is too damped to count as a plasmon. The lowest zero that is sharp, or has little loss, is the plasmon at 10.87 eV.", "For light polarised in the direction in which the crystal conducts best, the ε₂ of the transitions between bands is already over 1 at 0.3 eV, the lowest energy that is looked at, so no onset is given. A clear window, in which it stays under 1 just above the plasmon, is looked for only where the plasmon lies under 5 eV.", "At 633 nm, depending on the polarisation, the reflectance runs from 65 to 68%, a contrast of 3 points.", "The absorption of a small sphere of it in water has no strong, clear peak between 0.5 and 5 eV, but rises to 99 μm² per μm³ by 5 eV. The sphere's plasmon needs ε₁ near −3.5 and a small ε₂.", "From 1.06 eV to 1.33 eV, ε₁ is negative for one polarisation and positive for another, and that is the widest of several such stretches. But to count as hyperbolic it has to be larger in size than ε₂ in both, and no such range is 0.05 eV wide. Within that stretch it comes nearest at 1.20 eV, where ε is −6.2 + 48i at 34° from a and 2.5 + 42i along b."]}, "run_times": {"this_property": ["r²SCAN single point with independent-particle optics (11 atoms, 192 k-points, 258 bands, k·p interpolation between the k-points): 80 s on 16 vCPUs (AMD EPYC)."]}}